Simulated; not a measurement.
{"series": "4 layers of MoS₂, stacked as AbA BcB CaC AbA", "what_changes": "the density of added electrons", "about": "These values are gathered from the members' own records, and the series may have further members that aren't given here. A pair of members is compared in the methods that have both. The methods disagree on it if two put it in opposite orders, each by more than any stated margin, and it's otherwise too close to tell if one is within that margin. Signs are counted likewise. A percentage is null where the mean size is within the margin. Agreement between methods doesn't show that they're right.", "quantities": [{"quantity": "the potential's step in the stack, in mV", "methods_and_checks": ["Plane-wave PAW DFT in VASP, for free-standing layers with static nuclei, each in its method's own structure. Each layer's type of structure is assumed, and it may never have been made in that form. A stacking's letters are its planes' sites from the bottom, with capitals for the anions and a space between layers. A step is the electrostatic potential in the vacuum above less that below. With carriers, r²SCAN+rVV10's steps are 38% off those measured in bilayers over one gate, and mostly too high. The atoms are held."], "members": [{"member": "−3×10¹³ electrons/cm²", "r²SCAN+rVV10": -53.5, "rev-vdW-DF2": -71.0, "rev-vdW-DF2 with spin–orbit coupling": -71.0, "LDA": -118.1}, {"member": "−1×10¹³ electrons/cm²", "r²SCAN+rVV10": -113.4, "rev-vdW-DF2": -135.2, "rev-vdW-DF2 with spin–orbit coupling": -135.2, "LDA": -194.8}, {"member": "−0.3×10¹³ electrons/cm²", "r²SCAN+rVV10": -149.0, "rev-vdW-DF2": -171.3, "rev-vdW-DF2 with spin–orbit coupling": -171.2, "LDA": -232.8}, {"member": "0×10¹³ electrons/cm²", "r²SCAN+rVV10": -166.9, "rev-vdW-DF2": -189.2, "rev-vdW-DF2 with spin–orbit coupling": -189.1, "LDA": -250.9}, {"member": "+0.3×10¹³ electrons/cm²", "r²SCAN+rVV10": -109.7, "rev-vdW-DF2": -163.3, "rev-vdW-DF2 with spin–orbit coupling": -162.9, "LDA": -226.7}, {"member": "+1×10¹³ electrons/cm²", "r²SCAN+rVV10": -49.7, "rev-vdW-DF2": -113.3, "rev-vdW-DF2 with spin–orbit coupling": -112.6, "LDA": -177.0}, {"member": "+3×10¹³ electrons/cm²", "r²SCAN+rVV10": -21.2, "rev-vdW-DF2": -34.3, "rev-vdW-DF2 with spin–orbit coupling": -33.3, "LDA": -80.7}], "agreement": {"margin": 0.5, "all methods": {"on_each_member's_sign": {"agree": 7, "disagree": 0}, "on_each_pair's_order": {"agree": 19, "disagree": 2}}, "rev-vdW-DF2 against r²SCAN+rVV10": {"on_each_member's_sign": {"agree": 7, "disagree": 0}, "on_each_pair's_order": {"agree": 19, "disagree": 2}, "mean_difference": -30.6, "mean_absolute_difference_as_percent_of_the_mean_size": 32.3, "mean_absolute_difference_in_changes_between_members_as_percent_of_their_mean_size": 32.2}, "rev-vdW-DF2 with spin–orbit coupling against r²SCAN+rVV10": {"on_each_member's_sign": {"agree": 7, "disagree": 0}, "on_each_pair's_order": {"agree": 19, "disagree": 2}, "mean_difference": -30.3, "mean_absolute_difference_as_percent_of_the_mean_size": 31.9, "mean_absolute_difference_in_changes_between_members_as_percent_of_their_mean_size": 32.2}, "LDA against r²SCAN+rVV10": {"on_each_member's_sign": {"agree": 7, "disagree": 0}, "on_each_pair's_order": {"agree": 19, "disagree": 2}, "mean_difference": -88.2, "mean_absolute_difference_as_percent_of_the_mean_size": 93.1, "mean_absolute_difference_in_changes_between_members_as_percent_of_their_mean_size": 44.7}}}]}